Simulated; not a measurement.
{"material": "amorphous Sn₃₁Zn₃₀In₂₆Ga₁₃ oxide", "family": "amorphous oxide semiconductors", "design": {"base": "Zn", "second": "Ga", "second_percent": 13, "third": "Sn", "third_percent": 31, "fourth": "In", "fourth_percent": 26}, "nominal_atomic_percent": {"Ga": 5.19, "In": 10.38, "O": 60.08, "Sn": 12.38, "Zn": 11.98}, "method": "One cell of this glass, which learned potentials quenched from the melt and DFT then relaxed. One cell's values scatter about the glass's. Springs kept the hot anions from pairing. So fast a quench leaves more disorder than a real glass has, and the composition may really crystallise or unmix. VASP then calculated the cells in r²SCAN+rVV10 at one k-point, without spin. A cell counts as relaxed if no force is over 0.15 eV/Å. A learned potential proposes how the ions follow a strain or a field, and directions in which it slides are pinned. That can leave one cell's modulus a fifth too high. The moduli are Voigt's averages, an upper bound. Neighbours are counted within 1.32 times the cation's usual distance to its three nearest anions, and their means are over the cations. The mean bond length averages each kind of bond's median. The formation energy is from the elements' crystals and molecules, whose runs had their own cutoff and k-meshes, with no correction. The electrons' responses are plain r²SCAN's. The spectrum is of independent electrons on a finer mesh, with the empty bands raised by HSE06's shift. Tauc's line is fitted where α is 30,000 to 200,000 per cm, and no gap is given where it ends well below the cells' lowest transitions. The index is at 633 nm, from ε∞ in a finite field, with that spectrum's dispersion.", "check_against_measurements": {"summary": "Against measurements on dense films and bulk glasses of oxides and oxynitrides, this method's mean error, and its root-mean-square error in a change, were: density 1% low and 5% (45 cases); Young's modulus 18% low and 21% (29 cases); index 1% high and 3% (34 cases); dielectric constant κ 3% low and 37% (76 cases); Tauc gap 13% low and 23% (31 cases, and 1 with no value). Over amorphous materials of all sorts, they were 1% high and 2% for 50 bond lengths, and 1% high and 13% for 53 coordination numbers. No formation energy or thermal conductivity was compared.", "properties": {"density": {"bar": "met", "least_change_taken_as_resolved": "12%"}, "Young's modulus": {"bar": "missed, with an error in a change of 21% (23% among films), against a bar of 11% and 64% for predicting no change", "least_change_taken_as_resolved": "26%"}, "refractive index": {"bar": "missed, with an error in a change of 4.1% among films, against a bar of 3.5% and 19% for predicting no change", "least_change_taken_as_resolved": "7%"}, "dielectric constant κ": {"bar": "missed, with an error in a change of 37% (45% among films), against a bar of 15% and 90% for predicting no change", "least_change_taken_as_resolved": "57%"}, "mean bond length": {"bar": "missed, with an error in a change of 2.7% among films, against a bar of 2% and 22% for predicting no change", "least_change_taken_as_resolved": "4%"}, "mean coordination number": {"bar": "missed, with an error in a change of 13% (15% among films), against a bar of 10% and 69% for predicting no change", "least_change_taken_as_resolved": "17%"}}}, "atoms_in_the_cell": {"Ga": 5, "In": 11, "O": 60, "Sn": 12, "Zn": 12}, "density_g_per_cm3": 6.413, "youngs_modulus_gpa": 96.655, "mean_coordination": 5.375, "mean_bond_length_angstrom": 2.067, "formation_energy_ev_per_atom": -1.751, "bulk_modulus_gpa": 114.162, "shear_modulus_gpa": 35.564, "failures": [], "structure_from_the_learned_potential": {"cubic_cell_side_angstrom": 10.761, "positions_angstrom": {"Ga": [[9.221, 2.653, 1.03], [3.02, 1.032, 9.263], [0.15, 8.182, 0.886], [0.487, 6.621, 9.24], [6.655, 4.944, 0.906]], "In": [[3.738, 1.323, 3.693], [1.031, 0.13, 1.38], [3.661, 6.603, 5.924], [0.233, 2.831, 9.178], [7.138, 2.972, 8.865], [2.774, 10.155, 6.097], [4.137, 4.447, 8.671], [9.068, 0.929, 7.169], [6.022, 9.208, 5.105], [8.709, 7.885, 7.512], [4.845, 4.111, 3.353]], "O": [[5.25, 9.078, 8.53], [1.278, 9.329, 4.966], [1.127, 6.758, 0.244], [10.291, 0.883, 8.851], [8.134, 5.599, 7.781], [6.938, 0.962, 7.707], [10.036, 6.333, 3.506], [1.313, 1.899, 2.57], [5.56, 0.603, 2.078], [5.514, 2.384, 4.37], [2.158, 4.981, 2.129], [1.946, 6.682, 4.57], [7.058, 7.612, 6.201], [9.769, 1.285, 5.261], [4.641, 0.107, 5.506], [7.296, 0.117, 4.752], [0.826, 8.964, 2.372], [7.741, 5.611, 2.488], [6.625, 8.308, 3.17], [5.333, 5.614, 4.807], [3.103, 9.843, 10.562], [10.655, 4.952, 8.766], [3.815, 2.659, 1.825], [9.294, 8.586, 4.402], [6.404, 3.36, 1.987], [5.598, 3.81, 10.15], [2.805, 4.468, 10.389], [9.709, 0.89, 1.112], [4.943, 5.588, 1.759], [8.207, 3.941, 0.0], [8.799, 2.727, 2.85], [0.036, 3.516, 0.453], [3.341, 2.463, 8.036], [1.803, 1.696, 10.472], [3.827, 6.96, 9.828], [7.203, 1.408, 10.412], [9.499, 7.288, 9.445], [2.852, 4.977, 7.03], [5.188, 6.101, 7.691], [3.375, 8.338, 6.941], [3.068, 10.459, 2.568], [0.251, 9.65, 10.527], [4.737, 1.019, 9.919], [8.233, 4.58, 5.418], [0.618, 3.132, 7.067], [0.013, 3.996, 4.657], [2.319, 10.518, 8.136], [3.037, 3.708, 4.476], [6.114, 9.288, 0.291], [8.977, 3.007, 7.886], [1.31, 8.018, 8.472], [8.081, 9.54, 9.268], [3.654, 7.879, 1.842], [4.252, 8.176, 4.478], [10.277, 6.597, 6.489], [9.757, 9.617, 7.002], [6.943, 6.396, 10.461], [9.099, 8.15, 1.289], [2.195, 1.365, 5.297], [5.966, 3.571, 7.168]], "Sn": [[3.191, 8.668, 8.893], [6.336, 10.542, 9.353], [6.616, 5.454, 6.417], [5.496, 2.132, 0.7], [8.395, 7.498, 2.983], [0.232, 7.645, 4.95], [3.087, 6.186, 0.774], [4.467, 9.718, 1.289], [1.961, 3.237, 1.115], [2.473, 3.122, 6.339], [9.079, 4.517, 3.624], [9.845, 4.583, 6.833]], "Zn": [[7.032, 1.515, 3.388], [5.133, 7.081, 3.085], [9.28, 10.684, 10.322], [2.51, 8.642, 3.414], [5.704, 7.225, 9.196], [0.365, 9.788, 8.488], [9.19, 10.387, 4.709], [1.56, 4.93, 3.923], [7.792, 8.167, 10.677], [0.445, 1.984, 4.3], [8.708, 5.502, 9.697], [5.862, 1.647, 6.166]]}}, "structure_relaxed_by_dft": {"cubic_cell_side_angstrom": 10.737, "positions_angstrom": {"Ga": [[9.196, 2.634, 1.029], [3.019, 1.014, 9.26], [0.139, 8.148, 0.879], [0.5, 6.592, 9.211], [6.627, 4.93, 0.888]], "In": [[3.747, 1.308, 3.685], [1.035, 0.12, 1.389], [3.646, 6.591, 5.908], [0.239, 2.823, 9.16], [7.126, 2.972, 8.845], [2.757, 10.138, 6.075], [4.13, 4.432, 8.647], [9.04, 0.929, 7.15], [6.006, 9.196, 5.094], [8.689, 7.871, 7.503], [4.838, 4.103, 3.349]], "O": [[5.235, 9.068, 8.507], [1.248, 9.322, 4.961], [1.129, 6.725, 0.246], [10.243, 0.89, 8.851], [8.114, 5.596, 7.767], [6.916, 0.968, 7.698], [10.022, 6.319, 3.467], [1.312, 1.9, 2.566], [5.557, 0.586, 2.092], [5.511, 2.385, 4.364], [2.162, 4.965, 2.131], [1.945, 6.678, 4.552], [7.041, 7.6, 6.184], [9.749, 1.291, 5.248], [4.629, 0.111, 5.496], [7.29, 0.123, 4.777], [0.81, 8.926, 2.382], [7.699, 5.604, 2.487], [6.595, 8.308, 3.154], [5.321, 5.616, 4.783], [3.109, 9.845, 10.527], [10.631, 4.927, 8.738], [3.815, 2.643, 1.817], [9.25, 8.551, 4.402], [6.406, 3.351, 1.991], [5.584, 3.796, 10.137], [2.8, 4.45, 10.358], [9.684, 0.867, 1.144], [4.925, 5.57, 1.747], [8.192, 3.933, 10.729], [8.784, 2.716, 2.862], [0.033, 3.513, 0.465], [3.35, 2.446, 8.019], [1.792, 1.687, 10.458], [3.817, 6.947, 9.8], [7.213, 1.403, 10.404], [9.491, 7.274, 9.433], [2.824, 4.969, 7.019], [5.16, 6.086, 7.663], [3.376, 8.328, 6.913], [3.05, 10.438, 2.552], [0.262, 9.626, 10.507], [4.748, 1.025, 9.899], [8.202, 4.587, 5.393], [0.623, 3.099, 7.054], [10.735, 4.003, 4.671], [2.302, 10.498, 8.112], [3.04, 3.71, 4.474], [6.11, 9.274, 0.286], [8.946, 3.002, 7.84], [1.309, 7.996, 8.439], [8.066, 9.507, 9.23], [3.641, 7.861, 1.823], [4.235, 8.174, 4.459], [10.254, 6.579, 6.471], [9.734, 9.6, 6.973], [6.92, 6.385, 10.423], [9.065, 8.134, 1.284], [2.198, 1.362, 5.276], [5.946, 3.57, 7.152]], "Sn": [[3.18, 8.65, 8.864], [6.331, 10.522, 9.329], [6.6, 5.451, 6.401], [5.5, 2.115, 0.714], [8.361, 7.486, 2.973], [0.225, 7.629, 4.93], [3.081, 6.167, 0.768], [4.462, 9.686, 1.291], [1.96, 3.226, 1.115], [2.474, 3.108, 6.329], [9.051, 4.516, 3.607], [9.832, 4.564, 6.798]], "Zn": [[7.059, 1.525, 3.409], [5.119, 7.057, 3.083], [9.259, 10.648, 10.315], [2.499, 8.612, 3.409], [5.693, 7.216, 9.153], [0.361, 9.779, 8.466], [9.189, 10.354, 4.713], [1.552, 4.921, 3.92], [7.764, 8.148, 10.65], [0.448, 1.982, 4.289], [8.7, 5.492, 9.68], [5.839, 1.649, 6.159]]}}, "run_times": ["melt and quench on the learned potential PET-MAD-S 1.6 (with VASP's single points, to correct its pressure), 6 runs (98 to 103 atoms): 1,847 to 4,474 s each on 16 vCPUs (AMD EPYC, Intel Xeon).", "r²SCAN+rVV10 relaxation in VASP, 6 runs (98 to 103 atoms): 546 to 1,617 s each on 16 vCPUs (AMD EPYC, Intel Xeon).", "r²SCAN response to a field in VASP, 4 runs (98 to 103 atoms): 1,301 to 3,230 s each on 16 vCPUs (AMD EPYC, Intel Xeon).", "r²SCAN+rVV10 force constants in VASP, 4 runs (98 to 103 atoms): 1,523 to 2,850 s each on 16 vCPUs (AMD EPYC, Intel Xeon).", "r²SCAN+rVV10 elastic constants in VASP, 6 runs (98 to 103 atoms): 2,227 to 4,314 s each on 16 vCPUs (AMD EPYC, Intel Xeon).", "HSE06 levels in VASP, 4 runs (98 to 103 atoms): 203 to 432 s each on 16 vCPUs (AMD EPYC, Intel Xeon).", "r²SCAN optical spectrum in VASP, 4 runs (98 to 103 atoms): 1,168 to 3,528 s each on 16 vCPUs (AMD EPYC, Intel Xeon)."]}